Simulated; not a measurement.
{"formula": "Ac3Si2S8I", "space_group": "C2/c", "property": "point defect", "of": {"defect": "Si vacancy"}, "method": {"name": "HSE06 supercell at one k-point, with the atoms held where r²SCAN+rVV10 left them after a search in PBEsol, and corrected for its size", "program": "VASP 6.6.1, with our DFT code for the band gap and the permittivities, and pydefect 0.10.1 for the correction", "known_error": "This sort of defect wasn't checked systematically, but donors' levels deeper than 0.1 eV were 0.3 eV from measured ones on average, and anion vacancies' 0.5 eV."}, "notes": ["Charges from +4 to −4 were calculated, in a supercell of 84 atoms whose images lie 11.1 Å apart. There, at one mean-value k-point, away from Γ, VASP relaxed 66 defect structures with PBEsol, and then, with r²SCAN+rVV10, the best at each charge that the defect held. A relaxation stops, often at its first step in the second functional, once it is predicted to gain under 4 meV more in the first or 8 meV in the second, and that gain is counted. One that runs out of steps may have up to 50 meV left. The size correction (after Kumagai and Oba) uses a static permittivity of 10.8 to 12.1 by axis.", "The remaining notes are on the crystal's structure and ground state.", "The gap in r²SCAN+rVV10 is typically 20 to 30% too narrow, by our tests."], "caution": "Some of these results are doubtful; see the notes after them.", "structure": {"cell": {"a": 16.533, "b": 8.113, "c": 11.149, "beta": 98.15}, "sites": [["Ac", "4e", 0, 0.0891, 0.25], ["Ac", "8f", 0.1953, 0.3831, 0.6782], ["Si", "8f", 0.1599, 0.0374, 0.0304], ["S", "8f", 0.0702, 0.1467, 0.5416], ["S", "8f", 0.1457, 0.2379, 0.1461], ["S", "8f", 0.1515, 0.1042, 0.8459], ["S", "8f", 0.2223, 0.4313, 0.4146], ["I", "4e", 0, 0.5155, 0.25]], "relaxed_in": "r²SCAN+rVV10", "starting_structure": "a guess, made by putting other elements into another crystal's structure, and relaxing or resizing it with learned potentials"}, "values": {"host_band_gap_eV": 4.01, "stable_charges": [4, 2, 0, -2, -4], "further_charges_may_be_stable": true, "transition_levels": [{"charges": "+4/+2", "above_valence_band_eV": null, "below_conduction_band_eV": null}, {"charges": "+2/0", "above_valence_band_eV": 1.5, "below_conduction_band_eV": 2.5}, {"charges": "0/-2", "above_valence_band_eV": 1.92, "below_conduction_band_eV": 2.09}, {"charges": "-2/-4", "above_valence_band_eV": 2.69, "below_conduction_band_eV": 1.32}]}, "ground_state": {"method": "r²SCAN+rVV10", "program": "our DFT code", "energy_above_hull_meV_per_atom": 0, "magnetic_order": "none"}, "notes_on_the_results": {"notes": ["VASP then ran HSE06 on nine of the defect's structures and on the perfect cell, with the atoms held. Those are the states that were stable in r²SCAN or might become so, and the hybrid hasn't tested any other charge. The valence-band top is the perfect cell's highest level, moved by r²SCAN's step from its k-point to the true top, and the gap of 4.0 eV is HSE06's by our DFT code. These values leave out spin–orbit coupling, which narrows the ground state's gap by 0.08 eV.", "A hybrid can put a charge's structures and spins in another order than r²SCAN+rVV10 does, and tends to favour bonds between anions. So any other one that r²SCAN+rVV10 had relaxed was to be repeated too, if by r²SCAN+rVV10's differences of energy it would come within 0.2 eV of being stable in HSE06, or within 0.8 eV where it has more such bonds than r²SCAN+rVV10's choice. That added one run, at a charge of 0, but that changes none of the stable states.", "As the Fermi level rises through the gap, the defect's charge goes from +4 to +2, then 0, then −2, then −4. (+2/0) lies 1.50 eV above the valence-band top and 2.50 eV below the conduction-band bottom. It takes more than one electron at once, but there the charge +1 lies 0.09 eV higher, so near that a negative U isn't shown. (0/−2) lies 1.92 eV above the valence-band top and 2.09 eV below the conduction-band bottom. It takes more than one electron at once (negative U), and there the charge −1 lies 0.38 eV higher. (−2/−4) lies 2.69 eV above the valence-band top and 1.32 eV below the conduction-band bottom. It takes more than one electron at once (negative U), and there the charge −3 lies 0.51 eV higher.", "At a charge of −4, its 4 nearest S (at first 2.11 to 2.14 Å away) move by up to 0.4 Å outwards. At a charge of −2, its 4 nearest S (at first 2.11 to 2.14 Å away) move by up to 0.3 Å outwards and 0.6 Å inwards, and two S have formed a bond of 2.09 Å. At a charge of 0, one S atom nearby moves 1.6 Å towards the site, and then has 2 S at 2.07 Å. At a charge of +2, one S atom nearby moves 2.0 Å, into the empty site, and then has 3 S at 2.05 to 2.08 Å. At a charge of +4, one S atom nearby moves 1.9 Å, into the empty site, and then has 2 S at 2.04 to 2.08 Å, while one other S atom moves 1.7 Å, and 6 atoms have between them formed 4 S–S bonds of 2.04 to 2.10 Å.", "At a charge of −2 or above, the vacancy's holes can bond the anions around it in many ways. So further starting structures brought those anions together, or moved one towards the empty site. The most promising new structures, if any, were also relaxed in r²SCAN+rVV10, and count where it finds them clearly lower. A still lower one isn't ruled out. That near the valence-band top, and at so high a charge, (+4/+2) may not lie in the gap at all, given the error of the correction for the cell's size.", "At a charge of +2 it has in effect become S on Si's site beside a vacancy of S. No barrier to that change was calculated, so a plain vacancy may persist, with other levels. Only the nearest neighbours are listed, so longer bonds may be left out.", "In the study in r²SCAN, the last hole at a charge of +4 is bound hardly more deeply, if at all, than one that traps itself in the perfect crystal, which gains 0.39 eV with its self-interaction avoided. So it may belong or pass to the host, and that charge may not be stable. HSE06 often makes so wide a gap too narrow, by a few tenths of an eV or, in the widest, by over 2 eV, so levels may lie further from one edge or both than is given, and one just inside the true gap may be missed.", "At one or more charges, the potentials at the distant atoms, on which the correction for the supercell's size is aligned, disagree among themselves. So that correction is unusually uncertain there, and the values that it's likeliest to spoil aren't given."]}, "run_times": {"this_property": ["Our DFT code, r²SCAN single point (28 atoms, 18 k-points): 1.7 min on 4 vCPUs (Intel Xeon).", "Our DFT code, r²SCAN single point (28 atoms, 64 k-points): 20 s on 16 vCPUs (AMD EPYC).", "Our DFT code, r²SCAN single point with band energies, 4 runs (28 atoms): from 19 s (18 k-points, bands at 24 k-points) to 1.9 min (18 k-points, bands at 50 k-points) on 16 vCPUs, summing to 3.4 min.", "Our DFT code, HSE06 single point with band energies (28 atoms, 9 k-points, bands at 1 k-point): 5.7 min on 32 vCPUs (Intel Xeon).", "Our DFT code, r²SCAN DFPT Γ-point phonons, permittivity and Born charges with their ground state (28 atoms, 18 k-points, 144-point k-mesh for the field's response in a reduced basis): 85 min on 16 vCPUs (Intel Xeon).", "pydefect, finite-size charge corrections, 71 runs: 1 to 6 s each on 4 vCPUs, summing to 2.8 min.", "Its runs, timed or not, include those on the perfect crystal, and the semilocal search for the defect's structures."]}}